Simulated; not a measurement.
{"formula": "Tl2CoI4", "space_group": "P2_1/m", "property": "magnetic ground state among collinear orders", "method": {"name": "r²SCAN+U+rVV10 (U = 2.3 eV on Co)", "program": "dft", "known_error": "On oxides and halides with a U in our tests, it told rightly whether a magnet has a net moment or is an antiferromagnet in 158 of 184, missed measured ordered moments by 0.3 μB on average, and gave an order to 10 of 11 that really have none. Its competing phases and elements may have used any of our builds. Put on one zero, their energies agreed within 0.13 meV per atom in nine of ten, but about one magnetic run in fifty ended in another state."}, "notes": ["The moments are spins alone, and a site's is that within a sphere whose radius is about 0.4 of its atom's shortest bond.", "A label such as I1 counts that element's sites, in the structure's order.", "The values with spin–orbit coupling rest on a further run, with no atom moved and the spins started along c. All the others leave it out.", "In our tests on five chlorides and bromides, the gap in r²SCAN with a U was up to 1.5 eV too narrow.", "With spin–orbit coupling a gap in r²SCAN+U+rVV10 is usually too narrow, so it needn't be nearer the real one than the gap without."], "caution": "Some of these results are doubtful; see the notes after them.", "values": {"magnetic_order": "antiferromagnetic", "kind_of_order_is_decided_in_this_method": true, "net_moment_μB_per_formula_unit": 0.0, "site_moments_μB": {"Co": [2.57, -2.57], "I1": [0.03, -0.03], "I2": [0.03, -0.03], "I3": [0.04, -0.04]}, "with_spin_orbit": {"sizes_of_spin_moments_μB": {"Co": 2.56}}, "without_it_on_the_same_k_points": {"sizes_of_spin_moments_μB": {"Co": 2.57}}, "list_of_orders": [{"order": "the ground state's order (spins opposed in half of the Co–Co pairs at 6.24 Å, half at 6.80 Å and half at 6.99 Å)", "energy_meV_per_magnetic_atom": -2.6}, {"order": "spins opposed in all of the Co–Co pairs at 6.24 Å, all at 6.80 Å and all at 6.99 Å", "energy_meV_per_magnetic_atom": -1.7}, {"order": "spins opposed in none of the Co–Co pairs at 6.24 Å, all at 6.80 Å and all at 6.99 Å", "energy_meV_per_magnetic_atom": -1.3}, {"order": "spins opposed in none of the Co–Co pairs at 6.24 Å, none at 6.80 Å and all at 6.99 Å", "energy_meV_per_magnetic_atom": -1.3}, {"order": "parallel spins", "energy_meV_per_magnetic_atom": 0}]}, "structure": {"cell": {"a": 7.629, "b": 7.875, "c": 9.473, "beta": 108.18}, "sites": [["Tl", "2e", 0.2248, 0.25, 0.0511], ["Tl", "2e", 0.2576, 0.25, 0.5709], ["Co", "2e", 0.7865, 0.25, 0.2036], ["I", "2e", 0.5816, 0.25, 0.3775], ["I", "2e", 0.603, 0.25, 0.9209], ["I", "4f", 0.0137, 0.5054, 0.2672]], "relaxed_in": "r²SCAN+U+rVV10 (U = 2.3 eV on Co)", "starting_structure": "a calculated one from the Materials Project"}, "ground_state": {"method": "r²SCAN+U+rVV10", "program": "dft", "energy_above_hull_meV_per_atom": 0}, "notes_on_the_results": {"notes": ["By their coarse meshes of k-points, the list's energies can be several meV off.", "Spins are opposed in half of the Co–Co pairs at 6.24 Å and in half at 6.80 Å. The spins form alternating (110) layers, 5.3 Å apart. With its spins parallel, the net moment is 3.00 μB per formula unit, which counts the spin outside the spheres too.", "This is the lowest state found from ten collinear starts. The list's distances and energies, per Co, are from rougher runs with fewer k-points, on the structure relaxed from parallel spins. With the full k-points, and relaxed only where that promised a gain, this state lies 2.6 meV per Co below parallel spins. Relaxing this order promised next to no gain, so its structure is the one to which the parallel start relaxed. The list leaves out further states, from −1.0 up.", "The electrons with a U may settle in several states, and this is the lowest that a search found in this cell.", "The ground state's band edges weren't searched for again with spin–orbit coupling, so its gap with that may be too wide."]}}